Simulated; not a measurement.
{"material": "amorphous SiO₂/largely crystalline HfO₂ with an oxide layer of 75% Mg and 25% V", "family": "dipole layers between amorphous silica and largely crystalline hafnia", "design": {"dopant": "V", "codopant": "Mg", "share": 75}, "added_cations_1e14_per_cm2": {"Mg": 5.44, "V": 1.81}, "method": "Learned potentials made this structure. NEP89 quenched the two films, and PET-MAD relaxed them, and then, with every mass set to 25 u, melted the middle of the stack at 5000 K, held it at 3200 K for 4.5 ps, cooled it to 1400 K in 9 ps and then to 100 K, and relaxed it. r²SCAN at 500 eV (PAW, Γ point, dipole correction) then relaxed it for up to 12 steps, towards 0.12 eV/Å. Atoms tagged 0 stayed where the potentials put them, and those tagged 2 moved as one body. The undoped stacks' and crystalline oxides' values were calculated beforehand in the DFT code, with the same PAW files. A threshold shift is the vacuum step of a blank, which is the same stack with a layer of HfO₂, less this stack's.", "check_against_measurements": "This method missed its check: for six elements, differences between mean shifts were 0.32 V off, where 0.25 was allowed and predicting no change gives 0.44. That supports a large change's direction, and not its size. The other quantities are unchecked. No measured shift was compared for V.", "limits": "There is no silicon channel, gate metal or fixed charge, and the layer was put at the interface by hand. The potentials have no explicit long-range electrostatics. PET-MAD's energies favour large dipoles more than r²SCAN's do, so it probably exaggerates differences between layers. The slab's free faces can set its gap. The melt's height is fixed by an assumed volume for each oxide, which the added thickness mostly repeats.", "note": "This is one small glass. Its step scatters from glass to glass by 0.6 to 1.2 V, depending on the layer, so only the mean of many is a prediction. A state's shares are as the DFT code divides it among the atoms, and another division would give other shares.", "zero_of_the_shifts": "The blank only adds HfO₂ to HfO₂, which should shift nothing, yet its vacuum step lies 0.26 ± 0.05 V from that of the stack with no layer, for an unknown cause. So the zero of these shifts is unsure by about that much, and those from the blank were mostly more negative than the measured ones.", "threshold_shift_of_all_cells_V": {"mean": -0.298, "standard_error": 0.081, "cells": 127, "mean_from_the_stack_with_no_layer": -0.029}, "r2SCAN": {"vacuum_step_hafnia_less_silica_eV": -1.252, "slab_gap_eV": 2.248, "highest_filled_state_shares": {"Si": 0.02, "O": 0.95, "Hf": 0.03, "Mg": 0.0, "V": 0.0}, "lowest_empty_state_shares": {"Si": 0.01, "O": 0.25, "Hf": 0.01, "Mg": 0.01, "V": 0.73}, "threshold_shift_V": -0.228, "largest_force_left_eV_per_angstrom": 0.078, "dopants": {"Mg": {"effective_coordination_number": 4.45, "oxygen_bond_angstrom": 2.04, "share_of_its_oxygens_on_Si": 0.45, "share_of_its_oxygens_on_Hf": 0.65}, "V": {"effective_coordination_number": 3.86, "oxygen_bond_angstrom": 1.729, "share_of_its_oxygens_on_Si": 0.33, "share_of_its_oxygens_on_Hf": 0.33}}, "Si_O_Si_bridges": 40, "oxygens_on_one_Si": 16, "O_O_bonds": 0}, "structure_from_the_learned_potentials": {"cell_angstrom": [10.5, 10.5, 29.0], "elements": "Si O Si O O O O O O Si O O Si O O O Si O O O Si O O O Si O O O O O Si O Si Si Si Si Si Si O O O O O Si Si O O O Si O O Si O Si Si O O Si O Si O O O O Si O O O O O Si O O Hf O O O O O O O O Hf Hf O Hf O O Hf O O O O O O O O O Hf Hf Hf Hf Hf Hf Hf O Hf O O O O O Hf Hf Hf Hf O O O Hf O O O Hf O O O Hf O O O O O Hf Hf O O O O Hf O Hf O O Mg O Mg Mg Mg Mg O V Mg O O O O O O O O O V", "tags": "0010100110000100011111110000010100001110001101101101011001100100011011102112212211121121212121122212121112211112112122112222112222121221121212211111111111111111111", "positions_angstrom": [[4.132, 8.754, 6.139], [2.688, 8.373, 5.438], [8.123, 2.755, 11.706], [7.721, 10.191, 6.501], [1.625, 8.72, 14.763], [3.812, 10.216, 6.747], [1.936, 1.716, 6.258], [4.292, 2.764, 10.441], [7.973, 10.314, 17.88], [5.612, 3.394, 6.851], [0.353, 2.418, 8.348], [10.269, 0.332, 6.854], [8.254, 7.881, 8.675], [8.64, 5.101, 16.606], [8.756, 3.938, 8.11], [3.432, 5.638, 8.558], [9.342, 2.672, 8.941], [6.451, 8.126, 16.064], [1.586, 0.19, 13.106], [6.753, 2.977, 10.89], [4.095, 8.865, 11.081], [5.716, 5.324, 10.407], [8.013, 1.401, 12.583], [1.591, 6.167, 10.274], [0.407, 1.832, 6.809], [3.043, 1.366, 8.527], [9.001, 9.326, 8.658], [4.945, 4.82, 6.428], [0.233, 7.231, 5.759], [3.733, 10.351, 14.55], [9.237, 6.753, 6.198], [3.315, 8.082, 9.914], [8.638, 3.799, 6.483], [2.546, 6.866, 9.183], [3.883, 5.871, 7.003], [1.753, 7.31, 6.285], [2.57, 9.571, 13.756], [7.827, 0.903, 14.168], [3.095, 2.469, 13.217], [9.83, 2.774, 5.982], [2.514, 5.866, 6.107], [5.71, 3.415, 8.456], [6.33, 0.355, 14.359], [5.364, 6.88, 16.073], [7.04, 8.724, 6.281], [10.415, 9.256, 17.574], [8.316, 3.942, 12.792], [8.46, 1.379, 8.463], [5.587, 3.696, 10.044], [9.284, 2.783, 10.551], [4.424, 7.41, 7.027], [8.584, 5.542, 12.819], [5.634, 8.903, 5.477], [6.481, 6.7, 10.975], [9.846, 5.397, 15.603], [9.16, 6.843, 7.82], [8.917, 5.226, 5.77], [3.436, 1.397, 10.106], [7.727, 7.216, 10.043], [3.354, 1.25, 6.959], [6.888, 8.104, 7.803], [9.774, 5.744, 11.736], [7.098, 3.296, 6.186], [4.581, 2.198, 6.447], [8.854, 0.055, 7.613], [0.559, 3.656, 18.317], [0.591, 2.55, 13.123], [1.863, 7.658, 7.904], [7.216, 6.308, 12.381], [3.329, 8.773, 12.511], [1.84, 1.682, 12.543], [8.114, 7.74, 5.535], [9.238, 1.53, 23.508], [6.829, 1.486, 18.178], [8.112, 3.078, 18.052], [6.428, 1.527, 23.558], [9.238, 5.032, 23.506], [3.223, 3.459, 17.68], [1.498, 3.278, 21.747], [3.994, 8.528, 23.509], [5.548, 5.016, 19.642], [0.564, 6.397, 18.752], [9.375, 6.96, 19.53], [0.033, 10.276, 23.135], [4.102, 7.521, 15.371], [4.297, 3.344, 19.45], [3.989, 1.534, 23.504], [0.653, 6.231, 16.168], [7.866, 1.529, 22.035], [2.903, 5.018, 19.784], [4.03, 6.777, 21.549], [2.943, 4.808, 15.701], [9.244, 8.53, 23.509], [5.492, 7.988, 11.206], [2.912, 8.481, 19.964], [3.986, 5.032, 23.51], [6.428, 5.028, 23.56], [4.023, 3.285, 21.549], [7.212, 4.993, 18.038], [5.283, 6.778, 23.135], [6.802, 8.635, 18.095], [2.617, 5.03, 22.033], [9.484, 10.174, 19.337], [1.527, 8.376, 18.444], [4.267, 6.702, 19.429], [6.749, 3.279, 21.746], [0.035, 6.779, 23.131], [7.947, 6.947, 18.127], [8.1, 1.416, 19.894], [0.158, 4.02, 15.208], [8.066, 8.637, 19.902], [9.275, 3.277, 21.552], [9.545, 3.026, 19.443], [1.774, 5.102, 17.709], [7.865, 5.029, 22.035], [4.075, 10.333, 19.323], [9.278, 10.277, 21.551], [1.179, 5.029, 23.556], [5.491, 6.552, 17.702], [10.116, 2.108, 14.904], [1.178, 1.528, 23.562], [6.435, 8.53, 23.561], [6.752, 10.278, 21.743], [5.278, 3.279, 23.133], [5.608, 5.286, 15.637], [2.899, 6.881, 17.876], [6.754, 6.78, 21.748], [5.286, 10.277, 23.133], [1.502, 10.279, 21.747], [4.028, 10.275, 21.552], [0.722, 1.232, 16.205], [9.278, 6.78, 21.549], [2.932, 1.621, 19.818], [2.621, 8.53, 22.035], [2.614, 1.529, 22.036], [5.423, 1.561, 19.549], [0.109, 1.306, 19.29], [1.504, 6.78, 21.741], [0.166, 8.607, 19.959], [0.029, 3.277, 23.135], [2.05, 1.56, 10.938], [7.87, 8.529, 22.036], [1.185, 8.527, 23.558], [5.33, 8.547, 19.435], [2.259, 6.858, 14.998], [5.44, 10.382, 17.55], [4.636, 1.397, 13.866], [1.92, 4.009, 14.011], [0.168, 9.795, 15.691], [5.213, 9.622, 15.536], [9.234, 0.109, 14.509], [0.868, 6.479, 11.876], [1.629, 1.554, 18.034], [5.684, 3.428, 17.628], [0.637, 8.026, 12.079], [4.728, 2.734, 15.272], [1.761, 5.835, 13.263], [4.188, 10.486, 10.642], [9.159, 6.028, 14.252], [2.558, 10.148, 18.039], [8.111, 2.198, 15.146], [8.463, 5.006, 19.769], [4.475, 3.986, 16.232]]}, "structure_after_r2SCAN": {"cell_angstrom": [10.5, 10.5, 29.0], "elements": "Si O Si O O O O O O Si O O Si O O O Si O O O Si O O O Si O O O O O Si O Si Si Si Si Si Si O O O O O Si Si O O O Si O O Si O Si Si O O Si O Si O O O O Si O O O O O Si O O Hf O O O O O O O O Hf Hf O Hf O O Hf O O O O O O O O O Hf Hf Hf Hf Hf Hf Hf O Hf O O O O O Hf Hf Hf Hf O O O Hf O O O Hf O O O Hf O O O O O Hf Hf O O O O Hf O Hf O O Mg O Mg Mg Mg Mg O V Mg O O O O O O O O O V", "tags": "0010100110000100011111110000010100001110001101101101011001100100011011102112212211121121212121122212121112211112112122112222112222121221121212211111111111111111111", "positions_angstrom": [[4.132, 8.754, 6.139], [2.688, 8.373, 5.438], [8.135, 2.844, 11.704], [7.721, 10.191, 6.501], [1.718, 8.608, 14.654], [3.812, 10.216, 6.747], [1.936, 1.716, 6.258], [4.286, 2.758, 10.454], [8.299, 10.298, 17.398], [5.612, 3.394, 6.851], [0.353, 2.418, 8.348], [10.269, 0.332, 6.854], [8.254, 7.881, 8.675], [8.732, 5.083, 16.127], [8.756, 3.938, 8.11], [3.432, 5.638, 8.558], [9.342, 2.672, 8.941], [6.718, 8.079, 15.615], [1.539, 0.03, 12.963], [6.751, 3.058, 10.911], [4.121, 8.87, 11.032], [5.678, 5.348, 10.381], [8.032, 1.53, 12.618], [1.56, 6.13, 10.201], [0.407, 1.832, 6.809], [3.043, 1.366, 8.527], [9.001, 9.326, 8.658], [4.945, 4.82, 6.428], [0.233, 7.231, 5.759], [3.692, 10.381, 14.442], [9.237, 6.753, 6.198], [3.31, 8.084, 9.896], [8.638, 3.799, 6.483], [2.546, 6.866, 9.183], [3.883, 5.871, 7.003], [1.753, 7.31, 6.285], [2.595, 9.517, 13.657], [7.739, 0.722, 14.033], [2.929, 2.355, 13.112], [9.83, 2.774, 5.982], [2.514, 5.866, 6.107], [5.71, 3.415, 8.456], [6.257, 0.15, 13.936], [5.624, 6.855, 15.607], [7.04, 8.724, 6.281], [10.641, 9.177, 17.194], [8.361, 4.017, 12.809], [8.46, 1.379, 8.463], [5.567, 3.716, 10.038], [9.276, 2.817, 10.542], [4.424, 7.41, 7.027], [8.618, 5.621, 12.673], [5.634, 8.903, 5.477], [6.47, 6.71, 10.934], [10.027, 5.426, 15.275], [9.16, 6.843, 7.82], [8.917, 5.226, 5.77], [3.416, 1.401, 10.098], [7.73, 7.202, 10.025], [3.354, 1.25, 6.959], [6.888, 8.104, 7.803], [9.692, 5.758, 11.471], [7.098, 3.296, 6.186], [4.581, 2.198, 6.447], [8.854, 0.055, 7.613], [0.84, 3.626, 17.861], [0.372, 2.322, 12.952], [1.863, 7.658, 7.904], [7.197, 6.336, 12.348], [3.393, 8.714, 12.462], [1.686, 1.547, 12.44], [8.114, 7.74, 5.535], [9.594, 1.524, 23.042], [7.201, 1.485, 17.497], [8.424, 3.106, 17.625], [6.785, 1.522, 23.093], [9.595, 5.027, 23.04], [3.528, 3.383, 17.227], [1.855, 3.273, 21.281], [4.35, 8.523, 23.044], [5.871, 5.002, 19.232], [0.917, 6.383, 18.407], [9.706, 6.979, 19.075], [0.389, 10.271, 22.669], [4.336, 7.572, 15.0], [4.643, 3.303, 18.972], [4.345, 1.529, 23.038], [0.847, 6.163, 15.876], [8.222, 1.524, 21.57], [3.228, 5.003, 19.302], [4.386, 6.772, 21.084], [3.116, 4.813, 15.35], [9.601, 8.525, 23.043], [5.523, 8.024, 11.125], [3.256, 8.47, 19.49], [4.342, 5.027, 23.044], [6.784, 5.022, 23.094], [4.38, 3.28, 21.084], [7.467, 5.002, 17.696], [5.639, 6.773, 22.669], [7.134, 8.642, 17.614], [2.974, 5.024, 21.568], [9.799, 10.182, 18.909], [1.836, 8.377, 18.001], [4.574, 6.705, 18.957], [7.105, 3.274, 21.28], [0.392, 6.773, 22.665], [8.234, 6.929, 17.7], [8.437, 1.402, 19.406], [0.212, 3.99, 14.857], [8.391, 8.649, 19.437], [9.631, 3.272, 21.086], [9.843, 2.996, 19.016], [2.091, 5.063, 17.359], [8.222, 5.024, 21.569], [4.415, 10.338, 18.829], [9.634, 10.272, 21.085], [1.535, 5.024, 23.091], [5.752, 6.432, 17.209], [9.944, 2.127, 14.762], [1.535, 1.522, 23.097], [6.791, 8.525, 23.095], [7.108, 10.272, 21.277], [5.634, 3.274, 22.667], [5.754, 5.31, 15.026], [3.195, 6.89, 17.409], [7.11, 6.775, 21.283], [5.642, 10.272, 22.668], [1.858, 10.274, 21.281], [4.385, 10.27, 21.086], [0.7, 1.242, 15.855], [9.635, 6.775, 21.083], [3.286, 1.616, 19.375], [2.977, 8.525, 21.569], [2.971, 1.524, 21.57], [5.762, 1.568, 18.906], [0.449, 1.296, 18.868], [1.861, 6.775, 21.275], [0.511, 8.62, 19.545], [0.385, 3.272, 22.67], [1.985, 1.5, 10.844], [8.227, 8.524, 21.57], [1.542, 8.522, 23.092], [5.664, 8.508, 18.943], [2.486, 6.783, 14.729], [5.724, 10.298, 17.065], [4.586, 1.319, 13.566], [1.968, 3.957, 13.828], [0.201, 9.749, 15.329], [5.237, 9.492, 15.206], [9.183, 0.014, 14.29], [0.804, 6.45, 11.759], [1.932, 1.572, 17.604], [5.969, 3.518, 17.095], [0.651, 8.008, 11.963], [4.978, 2.784, 14.751], [1.786, 5.776, 13.047], [4.19, 10.505, 10.652], [9.406, 6.202, 13.962], [2.847, 10.168, 17.599], [7.864, 1.817, 15.304], [8.798, 5.011, 19.349], [4.745, 4.002, 15.764]]}, "run_times": ["melt and quench of 2 cells with the learned potential PET-MAD, 64 runs (163 atoms): 3,228 to 6,364 s each on 4 vCPUs (AMD EPYC, Intel Xeon).", "r²SCAN relaxation, 128 runs (163 atoms): 107 to 753 s each on 16 vCPUs (AMD EPYC, Intel Xeon).", "HSE06 single point, 4 runs (163 atoms): 547 to 902 s each on 16 vCPUs (AMD EPYC, Intel Xeon)."]}